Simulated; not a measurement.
{"formula": "NbNi9Ge2", "space_group": "P4/mmm", "property": "optical response and colour of a metal", "method": {"name": "r²SCAN", "program": "dft", "known_error": "In our tests on 21 metals, its reflectance near 633 nm missed the measured one by 4 percentage points in the median, but by 19 to 28 in copper, TiN and AuAl₂, and in an earlier test by 38 in VN."}, "notes": ["The spectrum is that of independent particles, without local fields or spin–orbit coupling. The free electrons' damping isn't calculated, but taken as 0.1 eV. The transitions between bands are smeared by 0.1 eV, and their lifetimes, which would smooth peaks and dips, are left out.", "A reflectance is a flat surface's at normal incidence, and the colour is that of its mirror reflection in daylight. They and ε are means over polarisations. The film is free-standing and has that mean ε, and the sunlight is AM1.5G. The sphere is far smaller than the wavelength, and a value for a range is a mean over photon energy.", "The lowest plasmon is taken as the first energy at which ε₁ rises through zero with an ε₂ under 2, or under 5 if that zero is sharp. The strongest peak of energy loss can lie far higher. Over 8 eV ε₁ often grazes zero, so the plasmon can be many eV wide, and another zero could have counted. Its energy hasn't been tested against measurement."], "values": {"unscreened_plasma_energy_of_free_electrons_eV": 2.16, "least_unscreened_plasma_energy_over_polarisations_eV": 1.21, "polarisation_of_plasmon_and_onset": "across c", "lowest_plasmon_eV": 17.44, "interband_onset_eV": null, "reflectance_percent": {"450 nm": 57, "550 nm": 61, "633 nm": 64, "650 nm": 65}, "permittivity_at_633_nm": {"ε1": -6.8, "ε2": 28}, "interband_ε2": {"0.5 eV": 32, "0.75 eV": 62, "1 eV": 57, "1.25 eV": 62, "1.5 eV": 54, "2 eV": 27, "3 eV": 17, "5 eV": 8.8}, "plasmonic_quality_−ε1/ε2_at_633_nm": 0.24, "colour_CIELAB": {"L*": 82, "a*": 1, "b*": 4, "C*": 4}, "sunlight_absorbed_by_an_opaque_piece_percent": 36, "daylight_through_a_10_nm_film_percent": 17, "width_of_hyperbolic_range_eV": 0.0, "absorption_of_a_small_sphere_in_water_um2_per_um3": {"400 to 700 nm": 12, "700 to 1350 nm": 2.6}, "mean_interband_ε2_from_800_to_2500_nm": 56}, "structure": {"cell": {"a": 3.58, "c": 10.647}, "sites": [["Nb", "1a", 0, 0, 0], ["Ni", "1c", 0.5, 0.5, 0], ["Ni", "2e", 0, 0.5, 0.5], ["Ni", "2h", 0.5, 0.5, 0.3357], ["Ni", "4i", 0, 0.5, 0.1708], ["Ge", "2g", 0, 0, 0.3387]], "relaxed_in": "r²SCAN", "starting_structure": "a calculated one from the Alexandria database"}, "ground_state": {"method": "r²SCAN", "program": "dft", "energy_above_hull_meV_per_atom": 9, "magnetic_order": "none"}, "notes_on_the_results": {"notes": ["The free electrons' plasma energy is 2.16 eV (2.5 across c and 1.2 along c). The plasmon is given for light polarised across c, where the crystal conducts best. That polarisation's ε₁ first rises through zero at 0.30 eV, but with an ε₂ of 49 that is too damped to count as a plasmon. The lowest zero that is sharp, or has little loss, is the plasmon at 17.44 eV.", "Up to 8 eV, the mean ε₂ of the transitions between bands has a local peak of 65 at 0.8 eV. For light polarised across c, the ε₂ of the transitions between bands is already over 1 at 0.3 eV, the lowest energy that is looked at, so no onset is given. A clear window, in which it stays under 1 just above the plasmon, is looked for only where the plasmon lies under 5 eV.", "At 633 nm, depending on the polarisation, it reflects 66% across c and 59% along c, a contrast of 6 points by the unrounded values.", "The absorption of a small sphere of it in water has no strong, clear peak between 0.5 and 5 eV, but rises to 58 μm² per μm³ by 5 eV. The sphere's plasmon needs ε₁ near −3.5 and a small ε₂."]}, "run_times": {"this_property": ["r²SCAN single point with independent-particle optics (12 atoms, 432 k-points, 200 bands, k·p interpolation between the k-points): 4.0 min on 4 vCPUs (Intel Xeon)."]}}